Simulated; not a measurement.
{"formula": "CaBiPuO6", "space_group": "P-31c", "property": "refractive index and optical absorption", "method": {"name": "r²SCAN by independent particles, moved to HSE06's gap, without excitons, local fields, phonons or spin–orbit coupling", "program": "dft", "known_error": "We have no test on magnets, and in our tests on 54 other crystals with direct gaps over 1.2 eV, it missed the refractive index measured below the gap by 3% on average."}, "notes": ["In a magnet one shift for all transitions is crude, and those within an ion's own shell, which colour many such crystals, are missing. With Bi and Pu, spin–orbit coupling could lower the edge by anything from almost nothing to about 1.2 eV, and no value from this spectrum is corrected for that. If p, d or f levels of Bi and Pu form a band edge, spin–orbit coupling mixes them, which can brighten a weak or forbidden transition, though not one that parity forbids, and can shrink the spread between polarisations. r²SCAN misplaces the f levels of Pu, so the transitions from or to them are unreliable.", "Spin–orbit coupling, which is left out, splits a partly filled f shell, and may change the gap and this spectrum markedly.", "The onsets share the error of HSE06's gap. We have no test on such magnets, and in our tests on four magnetic dioxides of actinides HSE06 missed the measured gap by 0.3 eV on average.", "Coordinates of k are in the reciprocal axes of the conventional cell.", "The remaining notes are on the crystal's structure and ground state.", "A partly filled 5f shell has several states in r²SCAN, and a calculation can end in one that is up to 0.1 eV per atom above the lowest, with another gap and another ranking of the magnetic orders.", "r²SCAN puts the filled 5f levels of plutonium too high and the empty ones too low, so the real gap may be much wider than r²SCAN's, as it was by 1.5 to 2 eV in our tests of three dioxides.", "With spin–orbit coupling a gap in r²SCAN is usually too narrow, so it needn't be nearer the real one than the gap without.", "r²SCAN can choose the wrong magnetic order, or give one to a crystal that really has none."], "caution": "The crystal's structure or ground state is in some doubt; see the notes after the results.", "values": {"refractive_index_at_long_wavelengths": 2.34, "electronic_permittivity": 5.48, "refractive_index_at_589_nm": 2.54, "refractive_index_at_589_nm_by_polarisation": {"across c": 2.68, "along c": 2.23}, "birefringence_at_long_wavelengths": 0.327, "birefringence_at_589_nm": 0.453, "abbe_number": null, "onset_of_direct_absorption_at_1_per_μm_eV": 2.71, "onset_above_band_gap_eV": 0.01, "onset_of_direct_absorption_at_10_per_μm_eV": 2.76, "direct_absorption_at_589_nm_per_μm": 0, "efficiency_of_an_ideal_solar_cell_0.5_μm_thick_by_direct_absorption_percent": 8.6}, "structure": {"cell": {"a": 5.812, "c": 9.355}, "sites": [["Ca", "2b", 0, 0, 0], ["Bi", "2c", "1/3", "2/3", 0.25], ["Pu", "2d", "2/3", "1/3", 0.25], ["O", "12i", 0.0427, 0.376, 0.6338]], "relaxed_in": "r²SCAN", "starting_structure": "a calculated one from the Alexandria database"}, "ground_state": {"method": "r²SCAN", "program": "dft", "energy_above_hull_meV_per_atom": 83, "magnetic_order": "ferromagnetic", "kind_of_order_is_decided_in_this_method": false}, "notes_on_the_results": {"notes": ["Every transition is moved up by 0.83 eV, which makes the least direct gap 2.71 eV, as in HSE06. That is also its band gap, to within 0.02 eV.", "The transition across r²SCAN's least direct gap, at a point near k = (0.46, 0.08, 0.13), is weak: its Kane energy 2|p|²/m is 0.23 eV, as a mean over polarisations (0.33 across c and 0.01 along c). That is summed over the 2 transitions within about 0.03 eV of the lowest. The first transition at that point whose mean Kane energy is 1 eV or more lies 2.85 eV higher. But absorption is strong just above that gap, so the transition across the least direct gap doesn't describe the edge.", "Some polarisation reaches 1 per μm at 2.71 eV, and at 2.89 eV all of them do, a spread of 0.18 eV. By axis, it is first reached at 2.71 eV across c and 2.89 eV along c.", "Up to 10 eV, the mean ε₂, smoothed by 0.1 eV, has 5 peaks, of which the lowest in energy and the most prominent are 5.7 at 3.7 eV, 3.1 at 5.2 eV, 6.6 at 6.2 eV and 9.5 at 7.1 eV.", "The mean index rises by 0.2794 from 656 to 486 nm, for an Abbe number of 5.5, which doesn't count, since the crystal absorbs at or near those wavelengths.", "Sunlight (AM1.5G) offers 4.0 mA/cm² above the band gap of 2.70 eV, of which a film 500 nm thick on a mirror, with no reflection at its front, absorbs 3.9. With only the radiative loss of a perfect absorber with that gap, a film's efficiency would be 8.6%.", "The remaining notes are on the crystal's structure and ground state.", "The ground state's moments on plutonium are the spins alone, without the orbital moments that spin–orbit coupling brings. The real moments on plutonium, and their order, may be quite different, or they may vanish.", "The magnetic order is undecided, since the lowest states are too close to rank with confidence."]}, "run_times": {"this_property": ["HSE06 single point with band energies, 2 runs (18 atoms, 24 k-points, bands at 2 k-points, spin-polarised): 2.2 to 3.6 min each on 16 vCPUs (Intel Xeon).", "PBEsol+U single point, 2 runs (18 atoms, 12 k-points, spin-polarised): 17 to 21 s each on 4 vCPUs (Intel Xeon).", "PBEsol+U search for the lowest filling of the orbitals (18 atoms, 12 k-points, spin-polarised, light settings): 2.4 min on 4 vCPUs (Intel Xeon).", "r²SCAN single point with independent-particle optics, 2 runs (18 atoms, 192 k-points, spin-polarised): 51 s (1 k-point for the optics, 61 empty bands) and 8.7 min (92 empty bands, k·p interpolation between the k-points) on 16 vCPUs (Intel Xeon).", "Together these used 4.3 vCPU-hours."]}}